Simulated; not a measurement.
{"formula": "CdAl4Sb4S", "space_group": "R3m", "property": "point defect", "of": {"defect": "Fe on Al's site", "site": ["Al", "3a", 0, 0, 0.3936]}, "method": {"name": "HSE06 supercell at one k-point, with the atoms held where r²SCAN+rVV10 left them after a search in PBEsol, and corrected for its size", "program": "VASP 6.6.1, with our DFT code for the band gap and the permittivities, and pydefect 0.10.1 for the correction", "known_error": "Twelve levels of V to Ni in five semiconductors, none an oxide or halide, lay 0.2 eV too near the valence band on average and up to 0.75."}, "notes": ["Charges from +3 to −3 were calculated, in a supercell of 70 atoms whose images lie 11.4 Å apart. There, at one mean-value k-point, away from Γ, VASP relaxed 39 defect structures with PBEsol, and then, with r²SCAN+rVV10, the best at each charge that the defect held. A relaxation stops, often at its first step in the second functional, once it is predicted to gain under 4 meV more in the first or 8 meV in the second, and that gain is counted. One that runs out of steps may have up to 50 meV left. The size correction (after Kumagai and Oba) uses a static permittivity of 11.3. Of three sites it is on the one that is lowest at a charge of −1, by 0.15 and 0.26 eV in PBEsol. Its other charges were started only there, and on another site its levels may differ. Of the four sites that Al has, only three were calculated.", "Where Fe has a partly filled d or f shell, its levels are less sure, since its structures and spins come from semilocal functionals, and a hybrid too can misplace such a shell.", "Only the nearest neighbours are listed, so longer bonds may be left out.", "The remaining notes are on the crystal's structure and ground state.", "Without spin–orbit coupling, a narrow gap in r²SCAN+rVV10 of a compound of Sb, Te, Hg or Tl can be too wide as well as too narrow.", "With spin–orbit coupling a gap in r²SCAN+rVV10 is usually too narrow, so it needn't be nearer the real one than the gap without."], "values": {"host_band_gap_eV": 1.34, "stable_charges": [0, -1], "transition_levels": [{"charges": "0/-1", "above_valence_band_eV": 0.29, "below_conduction_band_eV": 1.05}]}, "structure": {"cell": {"a": 4.325, "c": 52.529}, "sites": [["Cd", "3a", 0, 0, 0], ["Al", "3a", 0, 0, 0.1961], ["Al", "3a", 0, 0, 0.3936], ["Al", "3a", 0, 0, 0.5973], ["Al", "3a", 0, 0, 0.7948], ["Sb", "3a", 0, 0, 0.1452], ["Sb", "3a", 0, 0, 0.5465], ["Sb", "3a", 0, 0, 0.744], ["Sb", "3a", 0, 0, 0.9475], ["S", "3a", 0, 0, 0.3504]], "relaxed_in": "r²SCAN+rVV10", "starting_structure": "a calculated one, made by putting other elements into a structure from the Materials Project or the Crystallography Open Database and relaxing it with the learned potential PET-OMat"}, "ground_state": {"method": "r²SCAN+rVV10", "program": "our DFT code", "energy_above_hull_meV_per_atom": 16, "magnetic_order": "none"}, "notes_on_the_results": {"notes": ["VASP then ran HSE06 on three of the defect's structures and on the perfect cell, with the atoms held. Those are the states that were stable in r²SCAN or might become so, with any other spin that lay lowest in PBEsol but that neither of the two could hold, and the hybrid hasn't tested any other charge. The valence-band top is the perfect cell's highest level, moved by r²SCAN's step from its k-point to the true top, and the gap of 1.3 eV is HSE06's by our DFT code. These values leave out spin–orbit coupling, which narrows the ground state's gap by 0.20 eV.", "As the Fermi level rises through the gap, the defect's charge goes from 0 to −1. (0/−1) lies 0.29 eV above the valence-band top and 1.05 eV below the conduction-band bottom. No positive state was found to be stable in the gap.", "Counting from the valence-band top, the study from r²SCAN+rVV10's energies, in the same gap, has (0/−1) at 0.58 eV.", "At a charge of −1, with four unpaired electrons and 97% of the atoms' spin on one Fe, it has 1 S at 2.24 Å and 3 Sb at 2.63 Å, where Al had 1 S at 2.27 Å and 3 Sb at 2.65 Å. At a charge of 0, with five unpaired electrons and 88% of the atoms' spin on one Fe, it has 1 S at 2.23 Å and 3 Sb at 2.63 Å, where Al had 1 S at 2.27 Å and 3 Sb at 2.65 Å."]}, "run_times": {"this_property": ["Our DFT code, r²SCAN single point, 2 runs (10 atoms): 10 s (49 k-points) and 15 s (169 k-points) on 4 vCPUs (AMD EPYC).", "Our DFT code, r²SCAN single point with band energies, 2 runs (10 atoms, 49 k-points): 8 s (bands at 3 k-points) and 13 s (bands at 28 k-points) on 4 vCPUs (AMD EPYC).", "Our DFT code, HSE06 single point (10 atoms, 64 k-points): 55 s on 16 vCPUs (Intel Xeon).", "Our DFT code, r²SCAN single point with band energies (10 atoms, 100 k-points, bands at 4 k-points): 16 s on 4 vCPUs (Intel Xeon Platinum 8124M).", "Our DFT code, r²SCAN DFPT Γ-point phonons, permittivity and Born charges with their ground state (10 atoms, 100 k-points, 200-point k-mesh for the density and further k-points of its own for the field's response): 5.7 min on 4 vCPUs (Intel Xeon 6975P-C).", "pydefect, finite-size charge corrections, 43 runs: 1 to 5 s each on 4 vCPUs, summing to 1.9 min.", "Its runs, timed or not, include those on the perfect crystal, and the semilocal search for the defect's structures."]}}